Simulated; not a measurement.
{"formula": "Au3Sn2Ge", "space_group": "Cmc2_1", "property": "plasma frequency and Fermi velocity", "method": {"name": "r²SCAN", "program": "The DFT code and BoltzTraP2 26.3.1", "known_error": "In our tests on 28 metals, its plasma frequencies missed the measured ones by 13% in the median and were mostly too high, most of all in the magnets Fe and FeSn, at 1.7 and 2.6 times the measured."}, "notes": ["BoltzTraP2 interpolated the bands from 896 irreducible k-points. The sums over the Fermi surface are at 300 K, without spin–orbit coupling. The plasma frequency is Drude's, unscreened. All electrons are taken to have one mean free path λ, which isn't calculated. Correlations that make electrons heavier are left out."], "caution": "The crystal's structure or ground state is in some doubt; see the notes after the results.", "values": {"plasma_frequency_eV": 4.62, "rms_fermi_velocity_1e5_m_per_s": 6.7, "resistivity_times_mean_free_path_1e-16_ohm_m2": 17.3, "lowest_plasma_frequency_eV": 4.13, "highest_plasma_frequency_eV": 5.42, "resistivity_times_mean_free_path_along_best_axis_1e-16_ohm_m2": 14.3, "resistivity_times_mean_free_path_along_worst_axis_1e-16_ohm_m2": 20.4}, "structure": {"cell": {"a": 11.293, "b": 8.631, "c": 5.506}, "sites": [["Au", "4a", 0, 0.0697, 0], ["Au", "8b", 0.1422, 0.4335, 0.4887], ["Sn", "8b", 0.1764, 0.1381, 0.659], ["Ge", "4a", 0, 0.347, 0.1443]], "relaxed_in": "r²SCAN", "starting_structure": "a calculated one from the Alexandria database"}, "ground_state": {"method": "r²SCAN", "program": "dft", "energy_above_hull_meV_per_atom": 76, "magnetic_order": "none"}, "notes_on_the_results": {"notes": ["The plasma frequency is 5.42 eV along a, 4.18 along b and 4.13 along c, with a root mean square of 4.62. On their own k-mesh, these sums have 0.41 states per eV and atom at the Fermi level.", "The resistivity times λ is 14.3 × 10⁻¹⁶ Ω m² along a, 18.2 along b and 20.4 along c, with a harmonic mean of 17.3.", "The remaining notes are on the crystal's structure and ground state.", "Started from a learned potential's guess instead, DFT relaxes the crystal into another form, with space group Cmcm and 21.88 Å³ per atom, which is 28 meV per atom lower, and which the energy above the hull doesn't count."]}, "run_times": {"this_property": ["r²SCAN single point with band energies, 7 runs (12 atoms, 192 k-points): from 20 s (bands at 58 k-points) to 2.5 min (bands at 896 k-points) on 16 vCPUs, summing to 7.3 min.", "BoltzTraP2, band interpolation and Boltzmann transport, 4 runs (12 atoms): from 6 s (5 bands, 58 irreducible k-points) to 14 s (6 bands, 896 irreducible k-points) on 4 vCPUs (AMD EPYC), summing to 39 s.", "Together these used 2.0 vCPU-hours."]}}